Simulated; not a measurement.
{"formula": "CsMnPuCl6", "space_group": "P312", "property": "orbital make-up of the electronic states", "method": {"name": "r²SCAN+U (U = 1.7 eV on Mn and 1 eV on Pu), with Löwdin's projections of the states", "program": "our DFT code", "known_error": "We haven't tested it with a U on an f shell, and without a U another choice of orbitals often changes a share by 10 to 60% of itself, and typically moves a centre by 0.1 eV, or by 0.3 for an early metal's d and 0.7 for a metal's p."}, "notes": ["Our DFT code projects the states on free atoms' orbitals, made orthogonal by Löwdin's method, and our own script averages over energy, so counts and shares are approximate.", "A shell's centre is the mean energy of the middle 80% of its filled states, over all its element's atoms, and its marks are the means around their 10% and 90% points. Its count includes its share of the bonds, so a formally empty shell has one too.", "Energies are from the valence-band top, and states are counted down to −12 eV, or −17 for Cs 5p, Pu 6d and Cl 3p. A shell may have gaps between its marks, so its centre is a mean and needn't be a level. Weight in a distant band can pull a mark far out, and the centre too.", "The U lowers the filled states of the shell that it acts on and raises the empty ones, so these figures depend on its size.", "In reality the 5f states of Pu are much changed by spin–orbit coupling and by correlation, which are left out, so their figures are only a rough guide.", "The shares of the highest filled and the lowest empty state are means over any states that are degenerate with them. Those within 0.3 eV can differ, since a flatter band nearby can outweigh that state.", "The rest of the states lies in shells that aren't named, such as most elements' outer s, or in no orbital, as between the atoms. Most metals' empty p shells aren't projected on, so their neighbours' counts and shares take in part of that weight.", "The empty d shell of Cs isn't projected on, so the other atoms' shares take in part of that weight.", "The d shell of Pu is wide enough to take in part of the neighbours' states, so its weight in the filled states can be too high.", "These states are calculated without spin–orbit coupling, which would split Cs 5p.", "The remaining notes are on the crystal's structure and ground state.", "In our tests on five chlorides and bromides, the gap in r²SCAN with a U was up to 1.5 eV too narrow.", "With spin–orbit coupling a gap in r²SCAN+U is usually too narrow, so it needn't be nearer the real one than the gap without.", "r²SCAN+U can choose the wrong magnetic order, or give one to a crystal that really has none."], "caution": "The crystal's structure or ground state is in some doubt; see the notes after the results.", "values": {"filled_shells": {"Cs 5p": {"electrons_per_atom": 6.0, "centre_eV": -7.45, "lower_mark_eV": -7.5, "upper_mark_eV": -7.4}, "Mn 3d": {"electrons_per_atom": 5.2, "centre_eV": -3.39, "lower_mark_eV": -4.4, "upper_mark_eV": -1.2}, "Pu 6d": {"electrons_per_atom": 1.7, "centre_eV": null, "lower_mark_eV": null, "upper_mark_eV": -2.4}, "Pu 5f": {"electrons_per_atom": 5.2, "centre_eV": -0.55, "lower_mark_eV": -2.2, "upper_mark_eV": 0.0}, "Cl 3p": {"electrons_per_atom": 5.5, "centre_eV": -2.77, "lower_mark_eV": -4.0, "upper_mark_eV": -1.8}}, "shares_within_0.3_eV_of_the_valence_band_top_percent": {"Pu 5f": 92, "Cl 3p": 7, "the rest": 1}, "shares_within_0.3_eV_of_the_conduction_band_bottom_percent": {"Pu 5f": 92, "Cl 3p": 6, "Mn 3d": 1, "the rest": 1}, "shares_of_the_highest_filled_state_percent": {"Pu 5f": 98, "Cl 3p": 1, "the rest": 1}, "shares_of_the_lowest_empty_state_percent": {"Pu 5f": 93, "Cl 3p": 4, "Mn 3d": 1, "Pu 6d": 1, "the rest": 1}}, "structure": {"cell": {"a": 6.921, "c": 7.717}, "sites": [["Cs", "1a", 0, 0, 0], ["Mn", "1d", "1/3", "2/3", 0.5], ["Pu", "1f", "2/3", "1/3", 0.5], ["Cl", "6l", 0.0193, 0.3817, 0.6938]], "relaxed_in": "r²SCAN+U (U = 1.7 eV on Mn and 1 eV on Pu)", "starting_structure": "a calculated one from the Alexandria database"}, "ground_state": {"method": "r²SCAN+U", "program": "our DFT code", "energy_above_hull_meV_per_atom": 31, "magnetic_order": "ferrimagnetic"}, "repeats": [{"of": "the analysis of the shells", "report": ["Where the record gives no value, any figure that this repeat has for it isn't a value either.", "Our own script projected VASP's r²SCAN+U states of our DFT code's structure on free atoms' orbitals, made orthogonal by Löwdin's method, so counts and shares are approximate.", "VASP can't search for the lowest filling of the d and f orbitals, so it was started from the one that our DFT code found, and kept that.", "Filled states per atom, of the shells that this analysis covers, with their centre, and in brackets their mean energies around the 10% and the 90% mark: Cs 5p, 6.0 electrons at −7.68 eV (−7.70 to −7.61); Mn 3d, 5.2 electrons at −3.20 eV (−4.43 to −1.25); Pu 6d, 1.8 electrons at −6.22 eV (−15.24 to −2.60); Pu 5f, 5.2 electrons at −0.56 eV (−2.21 to −0.03); Cl 3p, 5.5 electrons at −3.01 eV (−4.22 to −2.07).", "Energies are from the valence-band top, and states are counted down to −12 eV, or −17 for Cs 5p, Pu 6d and Cl 3p. A shell may have gaps between its marks, and a little weight in a distant band can pull either one far out. The d shell of Pu is wide enough to take in part of its neighbours' states, so its count can be too high.", "The highest energy at which Cs 5p holds most of the states is −7.60 eV, and the next band begins 2.75 eV above that.", "In reality the 5f states of Pu are much changed by spin–orbit coupling and by correlation, which are left out, so their figures are only a rough guide.", "VASP's U acts on other orbitals than our DFT code's. In our tests on eleven crystals it gave the metal's d states 1 to 9 percentage points more of the valence edge, and in one the lowest empty state was another band's. It put the d states' centre up to 0.4 eV higher in the five where that was compared, and in two of those the anion's p centre 0.3 to 0.6 eV lower."]}, {"of": "the analysis of the band edges", "report": ["Where the record gives no value, any figure that this repeat has for it isn't a value either.", "Our own script projected VASP's r²SCAN+U states of our DFT code's structure on free atoms' orbitals, made orthogonal by Löwdin's method, so counts and shares are approximate.", "VASP can't search for the lowest filling of the d and f orbitals, so it was started from the one that our DFT code found, and kept that.", "States within 0.3 eV of the valence-band top: 94% Pu 5f and 5% Cl 3p. The highest filled state itself is 98% Pu 5f and 1% Cl 3p.", "States within 0.3 eV of the conduction-band bottom: 92% Pu 5f, 5% Cl 3p and 1% Mn 3d. The lowest empty state itself is 92% Pu 5f, 3% Cl 3p, 2% Mn 3d and 1% Pu 6d.", "The analysis covers only Mn 3d, Pu 6d, Pu 5f and Cl 3p, so any other shell, such as the s of Cs, Mn and Pu, counts among the other orbitals, however large its part.", "In reality the 5f states of Pu are much changed by spin–orbit coupling and by correlation, which are left out, so their figures are only a rough guide.", "VASP's U acts on other orbitals than our DFT code's. In our tests on eleven crystals it gave the metal's d states 1 to 9 percentage points more of the valence edge, and in one the lowest empty state was another band's. It put the d states' centre up to 0.4 eV higher in the five where that was compared, and in two of those the anion's p centre 0.3 to 0.6 eV lower."]}], "notes_on_the_results": {"notes": ["Part of Pu 6d lies far down, among the s bands, which pull its lower mark down to −15.0 eV, and can pull its centre too, which comes out at −6.02 eV, so neither is given as a value.", "The highest energy at which Cs 5p holds most of the states is −7.37 eV, and the next band begins 2.70 eV above that.", "The remaining notes are on the crystal's structure and ground state.", "The ground state's moments on plutonium are the spins alone, without the orbital moments that spin–orbit coupling brings. The real moments on plutonium, and their order, may be quite different, or they may vanish.", "An order of the f orbitals shifts atoms by up to 0.03 Å, which is averaged out in the structure that is given.", "The electrons with a U may settle in several states, and this is the lowest that a search found in this cell."]}, "run_times": {"this_property": ["Our DFT code, r²SCAN+U single point with density of states (9 atoms, 100 k-points, 700-point k-mesh for the density of states, spin-polarised): 2.0 min on 16 vCPUs (Intel Xeon)."]}}